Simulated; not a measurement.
{"formula": "C8H16Cl6O5Re2", "space_group": "P-1", "property": "Bader charges", "method": {"name": "r²SCAN+rVV10, with Bader's analysis of the density", "program": "our DFT code", "known_error": "In our tests on over 100 crystals, our DFT code's and VASP's mean charges of an element differed by 0.01 e in the median, and by about 0.3 e at most, in perchlorates, where our DFT code's match a calculation with all the electrons."}, "notes": ["Sites are numbered by element in the order of the structure's list, and are given only where an element's atoms differ by 0.05 e or more.", "A Bader charge is not an oxidation state: in a salt it's usually smaller, and in an alloy it also counts how the atoms share the space.", "Our own script averages the atoms' charges, and gives any maximum of the density on a bond between two like atoms of a non-metal or metalloid to those atoms.", "The values leave out spin–orbit coupling.", "The remaining notes are on the crystal's structure and ground state.", "r²SCAN+rVV10 can choose the wrong magnetic order, or give one to a crystal that really has none."], "caution": "The crystal's structure or ground state is in some doubt; see the notes after the results.", "values": {"mean_charges_e": {"Re": 2.51, "H": 0.05, "C": 0.2, "O": -0.91, "Cl": -0.48}, "charges_of_unlike_sites_e": {"C1": 0.38, "C2": 0.37, "C3": 0.03, "C4": 0.01, "C5": 0.02, "C6": 0.02, "C7": 0.38, "C8": 0.39, "O1": -0.7, "O2": -1.1, "O3": -0.95, "O4": -1.11, "O5": -0.7}, "mean_basin_volumes_Å3": {"Re": 11.0, "H": 6.4, "C": 8.1, "O": 13.6, "Cl": 29.8}}, "structure": {"cell": {"a": 8.084, "b": 9.237, "c": 11.876, "alpha": 89.67, "beta": 90.71, "gamma": 94.42}, "sites": [["Re", "2i", 0.1417, 0.3634, 0.1945], ["Re", "2i", 0.3422, 0.6737, 0.3505], ["H", "2i", 0.0374, 0.8506, 0.4457], ["H", "2i", 0.0561, 0.6808, 0.1321], ["H", "2i", 0.0917, 0.3116, 0.5783], ["H", "2i", 0.0964, 0.8698, 0.1591], ["H", "2i", 0.1058, 0.0186, 0.6968], ["H", "2i", 0.2016, 0.1482, 0.8688], ["H", "2i", 0.2259, 0.3153, 0.7946], ["H", "2i", 0.2408, 0.7921, 0.7189], ["H", "2i", 0.2743, 0.1351, 0.647], ["H", "2i", 0.2934, 0.744, 0.9205], ["H", "2i", 0.3338, 0.9347, 0.911], ["H", "2i", 0.4176, 0.9182, 0.7132], ["H", "2i", 0.3716, 0.0821, 0.0992], ["H", "2i", 0.4136, 0.5899, 0.7487], ["H", "2i", 0.4226, 0.2378, 0.0125], ["H", "2i", 0.4645, 0.3004, 0.3491], ["C", "2i", 0.0281, 0.7696, 0.1866], ["C", "2i", 0.0328, 0.2141, 0.6173], ["C", "2i", 0.1539, 0.2104, 0.7991], ["C", "2i", 0.153, 0.1318, 0.6864], ["C", "2i", 0.3652, 0.8182, 0.7528], ["C", "2i", 0.372, 0.8311, 0.881], ["C", "2i", 0.4467, 0.1851, 0.0926], ["C", "2i", 0.4764, 0.697, 0.7329], ["O", "2i", 0.0433, 0.5699, 0.7932], ["O", "2i", 0.0869, 0.737, 0.3011], ["O", "2i", 0.268, 0.5085, 0.2705], ["O", "2i", 0.3918, 0.2792, 0.1814], ["O", "2i", 0.4662, 0.3701, 0.6177], ["Cl", "2i", 0.0522, 0.1551, 0.0956], ["Cl", "2i", 0.1351, 0.2167, 0.3537], ["Cl", "2i", 0.2038, 0.5834, 0.5075], ["Cl", "2i", 0.2173, 0.467, 0.022], ["Cl", "2i", 0.3589, 0.8964, 0.4381], ["Cl", "2i", 0.414, 0.7977, 0.1844]], "relaxed_in": "r²SCAN+rVV10", "starting_structure": "a measured one from the Crystallography Open Database"}, "ground_state": {"method": "r²SCAN+rVV10", "program": "our DFT code", "energy_above_hull_meV_per_atom": 144, "magnetic_order": "ferrimagnetic"}, "notes_on_the_results": {"notes": ["The remaining notes are on the crystal's structure and ground state.", "Where a spin is spread over several atoms, as here, the gap in r²SCAN+rVV10 was typically about half of HSE06's in our tests."]}, "run_times": {"this_property": ["Our DFT code, r²SCAN+rVV10 single point with Bader charges (74 atoms, 48 k-points, spin-polarised): 5.2 min on 16 vCPUs (Intel Xeon)."]}}